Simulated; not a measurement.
{"formula": "PmHBr2", "space_group": "R3m", "property": "refractive index and optical absorption", "method": {"name": "r²SCAN+rVV10 by independent particles, moved to HSE06's gap, without excitons, local fields, phonons or spin–orbit coupling", "program": "our DFT code", "known_error": "We have no test with 4f electrons held in the core, and in our tests on 54 other crystals with direct gaps over 1.2 eV, it missed the refractive index measured below the gap by 3% on average."}, "notes": ["Local fields would lower the index and the absorption most for light polarised perpendicular to its layers. In our tests on four layered semiconductors, that index less the one within the layers was 0.2 to 0.6 too high, so a large birefringence may be half the real one, and a small one many times too small or of the wrong sign. The 4f electrons of Pm are held in the core, so every transition from or to them is missing, and the real crystal can absorb light below these onsets.", "The onsets rest on HSE06's gap, which is too narrow in such halides, and leave out excitons, which lower a real edge and so take back part of that error. In our tests on five, that gap lay from 1.5 eV under the measured edge of absorption to 0.3 above it.", "Coordinates of k are in the reciprocal axes of the conventional cell.", "The remaining notes are on the crystal's structure and ground state.", "Pm is calculated as trivalent, with its 4f electrons held in the core, so their moment and levels are left out. Its PAW file is pslibrary's, regenerated with an added f projector that was set by agreement with VASP.", "The gap in r²SCAN+rVV10 is usually too narrow, but the 4f levels that are left out, above all Pr's and Tb's, can really lie inside a wide gap, and make the real one narrower still."], "structure": {"cell": {"a": 3.939, "c": 21.055}, "sites": [["Pm", "3a", 0, 0, 0], ["H", "3a", 0, 0, 0.3333], ["Br", "3a", 0, 0, 0.5745], ["Br", "3a", 0, 0, 0.7588]], "relaxed_in": "r²SCAN+rVV10", "starting_structure": "a calculated one from the Alexandria database"}, "values": {"refractive_index_at_long_wavelengths": 2.08, "electronic_permittivity": 4.34, "refractive_index_at_589_nm": 2.15, "refractive_index_at_589_nm_by_polarisation": {"across c": 2.18, "along c": 2.07}, "birefringence_at_long_wavelengths": 0.09, "birefringence_at_589_nm": 0.107, "abbe_number": 24, "onset_of_direct_absorption_at_1_per_μm_eV": 4.62, "onset_above_band_gap_eV": 0.01, "onset_of_direct_absorption_at_10_per_μm_eV": 4.8, "direct_absorption_at_589_nm_per_μm": 0, "efficiency_of_an_ideal_solar_cell_0.5_μm_thick_by_direct_absorption_percent": 0.0}, "ground_state": {"method": "r²SCAN+rVV10", "program": "our DFT code", "energy_above_hull_meV_per_atom": 0, "magnetic_order_without_4f_moments": "none"}, "notes_on_the_results": {"notes": ["Every transition is moved up by 0.53 eV, which makes the least direct gap 4.62 eV, as in HSE06. That is also its band gap, to within 0.02 eV.", "The transition across r²SCAN+rVV10's least direct gap, at the zone-boundary point k = (0, 0, 1.5), is forbidden or nearly so: its Kane energy 2|p|²/m is under 0.01 eV. The first transition at that point whose mean Kane energy is 1 eV or more lies 0.05 eV higher.", "Some polarisation reaches 1 per μm at 4.62 eV, and at 4.86 eV all of them do, a spread of 0.24 eV. By axis, it is first reached at 4.62 eV across c and 4.86 eV along c.", "Up to 12 eV, the mean ε₂, smoothed by 0.1 eV, has 5 peaks, of which the lowest in energy and the most prominent are 2.9 at 5.0 eV, 6.9 at 6.4 eV, 9.1 at 7.0 eV and 4.3 at 11.6 eV."]}, "run_times": {"this_property": ["Our DFT code, HSE06 single point with band energies (4 atoms, 50 k-points, bands at 1 k-point): 10 s on 16 vCPUs (Intel Xeon).", "Our DFT code, r²SCAN+rVV10 single point with independent-particle optics (4 atoms, 196 k-points, 37 bands, k·p interpolation between the k-points): 27 s on 4 vCPUs (Intel Xeon).", "Our DFT code, r²SCAN+rVV10 single point with independent-particle optics (4 atoms, 196 k-points, 1 k-point for the optics, 15 empty bands): 19 s on 4 vCPUs (Intel Xeon).", "Together these used 5.7 vCPU-minutes."]}}